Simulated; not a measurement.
{"formula": "MgMn2Pd5", "space_group": "I4/mmm", "property": "orbital make-up of the electronic states", "method": {"name": "r²SCAN, with Löwdin's projections of the states", "program": "our DFT code", "known_error": "In our tests on 61 crystals, our DFT code and VASP agreed within 0.05 eV on a centre and 1 point on a share nine times in ten, but another choice of orbitals often changes a share by 10 to 60% of itself, and typically moves a centre by 0.1 eV, or by 0.3 for an early metal's d and 0.7 for a metal's p."}, "notes": ["Our DFT code projects the states on free atoms' orbitals, made orthogonal by Löwdin's method, and our own script averages over energy, so counts and shares are approximate.", "A shell's centre is the mean energy of the middle 80% of its filled states, over all its element's atoms, and its marks are the means around their 10% and 90% points. Its count includes its share of the bonds, so a formally empty shell has one too.", "Energies are from the Fermi level, and states are counted down to −12 eV. A shell may have gaps between its marks, so its centre is a mean and needn't be a level. Weight in a distant band can pull a mark far out, and the centre too.", "Densities of states are of both spins, and are converged to about 5%, except beside narrow peaks and in dips. Those at the Fermi level are averaged over about 0.1 eV, so beside a steep edge they take in its tail.", "The remaining notes are on the crystal's structure and ground state.", "r²SCAN can give a metal moments that are too large, or that the real one lacks, and can choose the wrong order."], "caution": "Some of these results are doubtful; see the notes after them.", "values": {"filled_shells": {"Mn 3d": {"electrons_per_atom": 5.4, "centre_eV": -3.47, "lower_mark_eV": -5.0, "upper_mark_eV": -1.6}, "Pd 4d": {"electrons_per_atom": 9.5, "centre_eV": -2.97, "lower_mark_eV": -4.8, "upper_mark_eV": -1.2}}, "states_at_the_fermi_level_per_eV_per_atom": 0.26, "mean_states_per_eV_per_atom_in_ranges_from_the_fermi_level": {"−1.5 to 0 eV": 0.8, "−0.3 to 0 eV": 0.17, "0 to 0.3 eV": 0.38, "0 to 1.5 eV": 0.42}, "shares_at_the_fermi_level_percent": {"Pd 4d": 32, "Mn 3d": 14, "the rest": 54}, "states_at_the_fermi_level_per_eV_per_atom_of_its_element": {"Mn 3d": 0.15, "Pd 4d": 0.13}}, "structure": {"cell": {"a": 4.069, "c": 14.515}, "sites": [["Mg", "2a", 0, 0, 0], ["Mn", "4e", 0, 0, 0.2494], ["Pd", "2b", 0, 0, 0.5], ["Pd", "8g", 0, 0.5, 0.1312]], "relaxed_in": "r²SCAN", "starting_structure": "a calculated one from the Alexandria database"}, "ground_state": {"method": "r²SCAN", "program": "our DFT code", "energy_above_hull_meV_per_atom": 7, "magnetic_order": "antiferromagnetic"}, "notes_on_the_results": {"notes": ["Within 1.5 eV of the Fermi level the density of states, per eV and atom and averaged over about 0.1 eV, is highest (1.63) at the lower end of that range. Within 1.5 eV of the Fermi level it is lowest (0.14) at −0.20 eV.", "The rest of the states lies in shells that aren't named, such as most elements' outer s, or in no orbital, as between the atoms. At the Fermi level it is so large that the named shells are a poor description. Most metals' empty p shells aren't projected on, so their neighbours' counts and shares take in part of that weight."]}, "run_times": {"this_property": ["Our DFT code, r²SCAN single point with density of states (8 atoms, 9×9×9 k-mesh, 17×17×17 k-mesh for the density of states, spin-polarised): 80 s on 16 vCPUs (AMD EPYC)."]}}